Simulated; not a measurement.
{"formula": "GeI2", "space_group": "P6_3mc", "property": "dielectric response", "method": {"name": "r²SCAN perturbation theory for the field, and r²SCAN+rVV10 finite displacements for the vibrations, at 0 K", "program": "our DFT code", "known_error": "In our tests against measurements, in r²SCAN, electronic permittivities of main-group and closed-shell compounds were typically 4% too high (65 crystals), and static ones from 20 to 40 were 16% off (20, mostly measured at room temperature)."}, "notes": ["The indices and the reflectance, at normal incidence, hold well below the gap and above the vibrations, and the polarisability is by Clausius and Mossotti's relation. A single permittivity is a mean over directions, and the single index and the reflectance follow from the mean electronic permittivity. The principal indices are listed lowest first, and the birefringence is their spread.", "Tensors have x along a and y in the plane of a and b, and a Born tensor is that of the atom at its site's listed position, with a row for each direction of the field. An element's sites are numbered in the structure's order.", "The listed frequencies are harmonic, at Γ and transverse, with each degenerate set given once. Stability away from Γ wasn't calculated.", "The static permittivity is for a cell that keeps its shape, so it leaves out any part from a piezoelectric strain.", "The values leave out spin–orbit coupling.", "The remaining notes are on the crystal's structure and ground state.", "The gap of a halide in r²SCAN+rVV10 is typically 25 to 35% too narrow, by our tests.", "With spin–orbit coupling a gap in r²SCAN+rVV10 is usually too narrow, so it needn't be nearer the real one than the gap without."], "caution": "Some of these results are doubtful; see the notes after them.", "values": {"static_permittivity": 39.7, "electronic_permittivity": 7.26, "ionic_permittivity": 32.5, "refractive_index": 2.69, "principal_refractive_indices": [2.292, 2.874, 2.874], "birefringence": 0.582, "reflectance_below_the_gap": 0.21, "electronic_polarisability_Å3_per_formula_unit": 17.2, "static_permittivity_tensor": [[56.6, 0, 0], [0, 56.6, 0], [0, 0, 6.02]], "electronic_permittivity_tensor": [[8.26, 0, 0], [0, 8.26, 0], [0, 0, 5.25]], "born_charges_e": [{"site": "Ge", "mean": 3.72, "tensor": [[4.74, 0, 0], [0, 4.74, 0], [0, 0, 1.7]]}, {"site": "I1", "mean": -1.88, "tensor": [[-2.38, 0, 0], [0, -2.38, 0], [0, 0, -0.87]]}, {"site": "I2", "mean": -1.85, "tensor": [[-2.35, 0, 0], [0, -2.35, 0], [0, 0, -0.83]]}], "infrared_active_frequencies_cm-1": [62, 86, 105, 176], "permittivity_that_each_adds": [32.2, 0.01, 0.0, 0.25], "other_optical_frequencies_cm-1": [17, 36, 65, 83, 98, 189], "highest_polar_longitudinal_frequency_cm-1": 188}, "structure": {"cell": {"a": 4.22, "c": 13.831}, "sites": [["Ge", "2b", "1/3", "2/3", 0], ["I", "2a", 0, 0, 0.1265], ["I", "2b", "1/3", "2/3", 0.3735]], "relaxed_in": "r²SCAN+rVV10", "starting_structure": "a calculated one from the Materials Cloud three-dimensional crystals database, as copied in the data set Massive Atomic Diversity"}, "ground_state": {"method": "r²SCAN+rVV10", "program": "our DFT code", "energy_above_hull_meV_per_atom": 0, "magnetic_order": "none"}, "repeats": [{"of": "the dielectric response", "report": ["VASP calculated the response to a field from finite fields, and the vibrations at Γ from displacements in r²SCAN+rVV10, for the crystal as our DFT code relaxed it.", "Electronic permittivity ε∞, with the ions held: 8.30 in the plane of a and b and 5.31 along c, with a mean of 7.30. Well below the gap and above the vibrations, the mean gives a refractive index of 2.703, and the birefringence is 0.578, with the lower index for a field along c.", "Born charges in e, as means over directions: Ge +3.72 (principal values +1.69, +4.73 and +4.73), I1 −1.87 (principal values −2.38, −2.38 and −0.84), I2 −1.85 (principal values −2.35, −2.35 and −0.85). For a shift and a field along c they are +1.69, −0.84 and −0.85.", "Static permittivity, with the ions free and the cell held: 54.6 in the plane of a and b and 6.06 along c, with a mean of 38.4. Of the 31.1 that the ions add to the mean, 30.8 comes from the vibration at 63 cm⁻¹ (kinetic energy 78% Ge and 22% I). The polar vibrations' mean frequency, weighted by what each adds and taken over inverse squares, is 63 cm⁻¹.", "Optical vibrations at Γ, without the longitudinal shift, in cm⁻¹: 17 (×2), 36, 63* (×2), 66 (×2), 84 (×2), 86* (×2), 99, 105*, 176*, 189. Those marked * are infrared-active. The lowest one's kinetic energy is 71% I and 29% Ge, and the highest one's 77% Ge and 23% I. With the field that a long polar wave brings, the polar vibrations reach 188 cm⁻¹ at most, so the highest frequency is still the 189 of one that isn't polar.", "The lowest frequency is too near zero to tell whether the crystal would distort, since for such a vibration a real one under 20 cm⁻¹ can't be told from an imaginary one.", "VASP's response to a field is on a fixed k-mesh, and unlike our DFT code's has no test of its own error. We set its finite fields up to 2.5 times as strong as those from which VASP warns of tunnelling."]}], "notes_on_the_results": {"notes": ["Of the 32.5 that the ions add to the mean permittivity, 32.2 comes from the vibration at 62 cm⁻¹ (kinetic energy 78% Ge and 22% I). The polar vibrations' mean frequency, weighted by what each adds and taken over inverse squares, is 62 cm⁻¹.", "The lowest optical vibration's kinetic energy is 71% I and 29% Ge, and the highest one's 77% Ge and 23% I.", "The lowest frequency is too near zero to tell whether the crystal would distort, since for such a vibration a real one under 20 cm⁻¹ can't be told from an imaginary one."]}, "run_times": {"this_property": ["Our DFT code, r²SCAN+rVV10 finite-difference Γ-point phonons with their ground state (6 atoms, 98 k-points): 26 s on 16 vCPUs (Intel Xeon).", "Our DFT code, r²SCAN DFPT permittivity and Born charges with their ground state (6 atoms, 98 k-points, further k-points of its own for the field's response): 43 s on 4 vCPUs (Intel Xeon).", "Together these used 9.8 vCPU-minutes."]}}